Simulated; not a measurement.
{"formula": "TiGa2", "space_group": "I4_1/amd", "property": "relaxed structure and formation energy", "method": {"name": "r²SCAN", "program": "dft", "known_error": "On alloys and other crystals with few anions or none in our tests, it missed measured formation enthalpies by 0.05 eV per atom and volumes by 1.5% on average. Its competing phases and elements may have used one too. Put on one zero, their energies agreed within 0.13 meV per atom in nine of ten, but about one magnetic run in fifty ended in another state."}, "notes": ["A learned potential took the relaxation's first steps, and DFT finished it. No distortion of lower symmetry was looked for, except any that an order of spins or orbitals brings, so the crystal may be unstable against one.", "The hull is built from a list of measured and predicted phases of these elements, in the same method. Most of those were relaxed by a learned potential and then loosely by DFT, which in a few left the potential's cell as it was.", "In our tests the cohesive energies of 22 transition metals missed by 0.4 eV per atom on average, and a compound carries its elements' errors in proportion.", "The states at the Fermi level are averaged over about 0.1 eV.", "A label such as Ga1 counts that element's sites, in the structure's order.", "The formation energy is relative to ω-Ti (lower in r²SCAN than its usual form) and α-Ga."], "values": {"formation_energy_eV_per_atom": -0.483, "energy_above_hull_meV_per_atom": 0, "cohesive_energy_eV_per_atom": 3.94, "band_gap_eV": 0.0, "states_at_fermi_level_per_eV_per_atom": 0.31, "unenhanced_sommerfeld_coefficient_mJ_per_K2_per_mol_of_atoms": 0.73, "density_g_per_cm3": 6.74, "volume_Å3_per_atom": 15.39, "magnetic_order": "none", "dimensions_of_bonding": 3, "is_polar": false, "nearest_neighbours_Å": {"Ga–Ga": 2.63, "Ti–Ga": 2.68}, "neighbours": {"Ti": "10 Ga at 2.68 to 2.85 Å and 2 Ti at 3.07 Å [cuboctahedron]", "Ga1": "4 Ti (2 at 2.68 and 2 at 2.69 Å) and 8 Ga (4 at 2.76, 2 at 2.89 and 2 at 2.91 Å) [cuboctahedron]", "Ga2": "6 Ga (2 at 2.63, 2 at 2.89 and 2 at 2.91 Å) and 6 Ti (4 at 2.78 and 2 at 2.85 Å) [cuboctahedron]"}, "lowest_mixture_of_other_formulas": [{"formula": "Ti2Ga3", "space_group": "P4/m", "share_of_atoms": 0.556, "formation_energy_eV_per_atom": -0.507, "structure_is_from": "the Materials Project"}, {"formula": "TiGa3", "space_group": "I4/mmm", "share_of_atoms": 0.444, "formation_energy_eV_per_atom": -0.397, "structure_is_from": "the Materials Project"}], "energy_above_that_mixture_meV_per_atom": -25}, "structure": {"origin_choice": 2, "cell": {"a": 3.904, "c": 24.231}, "sites": [["Ti", "8e", 0, 0.25, 0.299], ["Ga", "8e", 0, 0.25, 0.1245], ["Ga", "8e", 0, 0.25, 0.7865]], "relaxed_in": "r²SCAN", "before_relaxation": {"source": "a calculated one from the Materials Project", "space_group": "I4_1/amd", "origin_choice": 2, "cell": {"a": 3.903, "c": 24.259}, "sites": [["Ti", "8e", 0, 0.25, 0.2989], ["Ga", "8e", 0, 0.25, 0.1245], ["Ga", "8e", 0, 0.25, 0.7864]]}}, "notes_on_the_results": {"notes": ["Another structure of this formula, one built by analogy with a form of TiAl₂, in space group Cmmm, lies 3 meV per atom above the crystal, which counts as a tie, and has nearly the same volume.", "The relaxed crystal is itself among the listed phases, one from the Materials Project, and the Materials Project or the COD lists a sample in its space group.", "No lower state came from starting with parallel or opposed spins."]}, "run_times": {"relaxation_and_ground_state": ["r²SCAN single point, 11 runs: from 5 s (12 atoms, 243 k-points, light settings) to 47 s (24 atoms, 100 k-points, spin-polarised, light settings) on 4 vCPUs, summing to 4.1 min.", "r²SCAN single point (24 atoms, 100 k-points, spin-polarised, light settings): 10 s on 16 vCPUs (AMD EPYC).", "r²SCAN relaxation (12 atoms, 200 k-points, 5 steps): 32 s on 4 vCPUs (Intel Xeon Platinum 8259CL).", "r²SCAN single point with band energies (12 atoms, 256 k-points, bands at 119 k-points): 20 s on 4 vCPUs (AMD EPYC 9R45).", "Together these used 23 vCPU-minutes."]}}